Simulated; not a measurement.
{"formula": "CsRbOs2O8", "space_group": "C2/m", "property": "magnetic ground state among collinear orders", "method": {"name": "r²SCAN+rVV10", "program": "dft", "known_error": "On insulators without a U in our tests, it told rightly whether a magnet has a net moment or is an antiferromagnet in 124 of 135, missed measured ordered moments by 0.4 μB on average, and gave an order to 9 of 22 that really have none. Its competing phases and elements may have used any of our builds. Put on one zero, their energies agreed within 0.13 meV per atom in nine of ten, but about one magnetic run in fifty ended in another state."}, "notes": ["The moments are spins alone, and a site's is that within a sphere whose radius is about 0.4 of its atom's shortest bond. That holds only a third to three quarters of a 4d or 5d ion's spin.", "A label such as O2 counts that element's sites, in the structure's order.", "The values with spin–orbit coupling rest on a further run, with no atom moved and the spins started along c. All the others leave it out.", "Without a U, the gap in r²SCAN+rVV10 of a compound with moments on an open d shell can be several times too narrow.", "The magnetic orders were compared without spin–orbit coupling, which is strong on Os, and can change which is lowest."], "caution": "Some of these results are doubtful; see the notes after them.", "values": {"magnetic_order": "ferromagnetic", "kind_of_order_is_decided_in_this_method": false, "net_moment_μB_per_formula_unit": 2.0, "magnetisation_T": 0.079, "site_moments_μB": {"Os": 0.31, "O2": 0.1, "O3": 0.09, "O1": 0.09}, "with_spin_orbit": {"sizes_of_spin_moments_μB": {"Os": 0.31}, "net_spin_moment_μB_per_formula_unit": 1.95}, "without_it_on_the_same_k_points": {"sizes_of_spin_moments_μB": {"Os": 0.31}, "net_spin_moment_μB_per_formula_unit": 2.0}, "list_of_orders_from_another_structure_or_filling": [{"order": "spins opposed in 1/3 of the Os–Os pairs at 5.12 Å and 1/3 at 6.39 Å", "energy_meV_per_magnetic_atom": -14.6}, {"order": "spins opposed in 1/3 of the Os–Os pairs at 5.12 Å and 2/3 at 6.39 Å", "energy_meV_per_magnetic_atom": -14.5}, {"order": "spins opposed in 2/3 of the Os–Os pairs at 5.12 Å and 1/3 at 6.39 Å", "energy_meV_per_magnetic_atom": -7.6}, {"order": "spins opposed in 2/3 of the Os–Os pairs at 5.12 Å and 2/3 at 6.39 Å", "energy_meV_per_magnetic_atom": -7.4}, {"order": "parallel spins", "energy_meV_per_magnetic_atom": 0}, {"order": "spins opposed in all of the Os–Os pairs at 5.12 Å and none at 6.39 Å", "energy_meV_per_magnetic_atom": 5.6}]}, "structure": {"cell": {"a": 10.835, "b": 6.119, "c": 8.903, "beta": 90.16}, "sites": [["Cs", "2a", 0, 0, 0], ["Rb", "2c", 0, 0, 0.5], ["Os", "4i", 0.3282, 0, 0.7963], ["O", "4i", 0.1756, 0, 0.7346], ["O", "4i", 0.3217, 0, 0.9918], ["O", "8j", 0.0918, 0.2732, 0.2704]], "relaxed_in": "r²SCAN+rVV10", "starting_structure": "a calculated one from the Alexandria database"}, "ground_state": {"method": "r²SCAN+rVV10", "program": "dft", "energy_above_hull_meV_per_atom": 85}, "notes_on_the_results": {"notes": ["By their coarse meshes of k-points, the list's energies can be several meV off.", "The runs in the list of orders had another structure, spin state or filling of the orbitals than the ground state, so their energies don't measure the coupling of its spins.", "The crystal's relaxation began in space group P-3m1 with 12 atoms in the primitive cell, and didn't keep that symmetry.", "The magnetic order is undecided, since the lowest states are too close to rank with confidence. One of them has opposed spins and no net moment, and the values are for another.", "No state is clearly lower than this one, of those found from 11 collinear starts. The list's distances and energies, per Os, are from rougher runs with fewer k-points, on the structure to which parallel spins first relaxed. With the two compared states relaxed and with the full k-points, the best other state lies 0.3 meV per Os lower. That is so slight that parallel spins are shown by convention. The list leaves out further states, from +1.0 up.", "The starting structure's symmetry leaves electrons in a partly filled degenerate level, so strains that split it were tried too, and led to this state.", "Parallel spins gain 56 meV per Os on leaving the crystal's symmetry, under which the electrons share a degenerate level's orbitals equally. That comes from filling some of those orbitals rather than others, together with the distortion, and mostly from the filling if the atoms hardly move."]}}